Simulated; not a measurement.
{"formula": "Ta3Te2Se4", "space_group": "P-6m2", "property": "magnetic ground state among collinear orders", "method": {"name": "r²SCAN+rVV10", "program": "dft", "known_error": "On metals with no moment on V to Ni or in an f shell in our tests, it told rightly whether a magnet has a net moment or is an antiferromagnet in 4 of 7, gave moments to 7 of 18 that have no magnetic order, and made weak magnets' moments several times too large. Its competing phases and elements may have used one too. Put on one zero, their energies agreed within 0.13 meV per atom in nine of ten, but about one magnetic run in fifty ended in another state."}, "notes": ["The moments are spins alone, and a site's is that within a sphere whose radius is about 0.4 of its atom's shortest bond.", "A label such as Ta1 counts that element's sites, in the structure's order.", "The values with spin–orbit coupling rest on a further run, with no atom moved and the spins started along c. All the others leave it out.", "The magnetic orders were compared without spin–orbit coupling, which is strong on Ta, and can change which is lowest.", "r²SCAN+rVV10 can give a metal moments that are too large, or that the real one lacks, and can choose the wrong order."], "caution": "Some of these results are doubtful; see the notes after them.", "values": {"magnetic_order": "ferromagnetic", "kind_of_order_is_decided_in_this_method": false, "net_moment_μB_per_formula_unit": 2.33, "magnetisation_T": 0.12, "site_moments_μB": {"Ta1": 0.37, "Ta2": 0.42}, "spin_polarisation_at_fermi_level_percent": -28, "with_spin_orbit": {"sizes_of_spin_moments_μB": {"Ta": {"from": 0.04, "to": 0.35}}, "net_spin_moment_μB_per_formula_unit": 1.38}, "without_it_on_the_same_k_points": {"sizes_of_spin_moments_μB": {"Ta": 0.4}, "net_spin_moment_μB_per_formula_unit": 2.28}, "list_of_orders": [{"order": "spins opposed in all of the Ta2–Ta2 pairs at 7.01 Å and none of the Ta1–Ta2 pairs at 7.13 Å", "energy_meV_per_magnetic_atom": -0.4}, {"order": "parallel spins", "energy_meV_per_magnetic_atom": 0}, {"order": "spins opposed in all of the Ta2–Ta2 pairs at 7.01 Å and half of the Ta1–Ta2 pairs at 7.13 Å", "energy_meV_per_magnetic_atom": 0.3}]}, "structure": {"cell": {"a": 3.521, "c": 20.684}, "sites": [["Ta", "1a", 0, 0, 0], ["Ta", "2h", "1/3", "2/3", 0.3305], ["Te", "2h", "1/3", "2/3", 0.091], ["Se", "2g", 0, 0, 0.2509], ["Se", "2g", 0, 0, 0.41]], "relaxed_in": "r²SCAN+rVV10", "starting_structure": "a calculated one from the Alexandria database"}, "ground_state": {"method": "r²SCAN+rVV10", "program": "dft", "energy_above_hull_meV_per_atom": 45}, "notes_on_the_results": {"notes": ["By their coarse meshes of k-points, the list's energies can be several meV off.", "The polarisation is averaged over about 0.1 eV, and is negative since it favours the minority spin.", "The crystal lies 45 meV per atom above another structure of this formula, one from our own calculations in space group C2/m.", "The magnetic order is undecided, since the lowest states are too close to rank with confidence. One of them has opposed spins and no net moment, and the values are for another.", "This is the lowest state found from 11 collinear starts. The list's distances and energies, per Ta, are from rougher runs with fewer k-points, on the structure relaxed from parallel spins. With the two compared states relaxed and with the full k-points, the best other state lies 0.6 meV per Ta higher. The list leaves out further states, from +1.0 up.", "Spin–orbit coupling takes the ground state's density of states at the Fermi level from 0.47 to 0.66 per eV per atom. So large a change may come from a sharp peak, and is then unreliable."]}}